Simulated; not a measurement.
{"formula": "LaCuSn", "space_group": "P6_3/mmc", "property": "surface energy and work function", "of": {"face": "(0 0 0 1)", "termination": "half a plane of La, with CuSn at 2.10 Å beneath it as cut"}, "method": {"name": "r²SCAN on a slab", "program": "dft", "known_error": "In our r²SCAN tests, work functions were 0.2 eV too low on average and up to 0.7 (37 faces of 16 crystals), and five elements' mean surface energies within 21% of measurement; compounds' are untested."}, "notes": ["The surface stress is rough: in our test on one face of a metal, it went from 0.8 to 1.9 N/m with the mesh and the thickness.", "The cut leaves half of one plane on each side, and a face that ends in a whole plane can have very different values.", "The cut breaks 16.7 La–Cu (3.37 Å) and 16.7 La–Sn (3.37 Å) bonds per nm², for the two new faces together.", "The slab is bare and stoichiometric. A learned potential (PET-OMat) chose its cut and starting positions, from which r²SCAN relaxed it, with its middle held. A reconstruction may have been missed, and no other thickness was tried.", "The values leave out spin–orbit coupling."], "caution": "The crystal's structure or ground state is in some doubt; see the notes after the results.", "values": {"surface_energy_J_per_m2": 1.2, "work_function_eV": 1.79, "tensile_surface_stress_averaged_over_directions_N_per_m": 0.2, "outer_atoms_move_out_from_slab_middle_A": {"La": -0.41}}, "structure": {"cell": {"a": 4.559, "c": 8.394}, "sites": [["La", "2a", 0, 0, 0], ["Cu", "2c", "1/3", "2/3", 0.25], ["Sn", "2d", "1/3", "2/3", 0.75]], "relaxed_in": "r²SCAN", "starting_structure": "a calculated one from the Materials Project", "slab": {"atoms": 24, "thickness_A": 16.8, "surface_cell": {"a": 4.56, "b": 7.9, "gamma": 90.0}}}, "ground_state": {"method": "r²SCAN", "program": "dft", "energy_above_hull_meV_per_atom": 0, "magnetic_order": "none"}, "notes_on_the_results": {"notes": ["Another cut of this face gives 1.39 J/m², as the mean of its two sides.", "The remaining notes are on the crystal's structure and ground state.", "Learned potentials relaxed some other structures of this formula and put them higher, and DFT didn't calculate them, so one may still be lower."]}, "run_times": {"this_property": ["The learned potential PET-OMat, first guess at the structure, which DFT may not use (6 atoms): 9 s on 4 vCPUs (Intel Xeon).", "The learned potential PET-OMat, screening and relaxations of candidate slabs, 3 runs (at most 112 atoms): from 22 s (1 face) to 3.2 min (13 faces) on 16 vCPUs, summing to 5.3 min.", "r²SCAN relaxation in a fixed cell, 4 runs (cell with vacuum, 6 steps): from 23 s (12 atoms, 64 k-points) to 81 s (30 atoms, 32 k-points) on 16 vCPUs (AMD EPYC), summing to 3.6 min.", "r²SCAN single point, 4 runs: from 26 s (12 atoms, 672 k-points) to 90 s (24 atoms, 84 k-points, cell with vacuum) on 16 vCPUs (AMD EPYC), summing to 3.3 min.", "r²SCAN single point, 4 runs: from 20 s (6 atoms, 1,152 k-points) to 2.1 min (6 atoms, 1,380 k-points) on 4 vCPUs (AMD EPYC), summing to 4.6 min.", "Together these used 3.6 vCPU-hours.", "These runs were for 4 cuts of its faces together."]}}